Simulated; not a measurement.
{"formula": "Pd3PtAu2", "space_group": "P4/mmm", "property": "magnetic ground state among collinear orders", "method": {"name": "r²SCAN", "program": "dft", "known_error": "On metals with no moment on V to Ni or in an f shell in our tests, it told rightly whether a magnet has a net moment or is an antiferromagnet in 4 of 7, gave moments to 7 of 18 that have no magnetic order, and made weak magnets' moments several times too large. Its competing phases and elements may have used any of our builds. Put on one zero, their energies agreed within 0.13 meV per atom in nine of ten, but about one magnetic run in fifty ended in another state."}, "notes": ["The moments are spins alone, and a site's is that within a sphere whose radius is about 0.4 of its atom's shortest bond.", "A label such as Pd1 counts that element's sites, in the structure's order.", "The values with spin–orbit coupling rest on a further run, with no atom moved and the spins started along c. All the others leave it out.", "The magnetic orders were compared without spin–orbit coupling, which is strong on Pt, and can change which is lowest."], "caution": "Some of these results are doubtful; see the notes after them.", "structure": {"cell": {"a": 2.818, "c": 11.944}, "sites": [["Pd", "1a", 0, 0, 0], ["Pd", "2g", 0, 0, 0.34], ["Pt", "1d", 0.5, 0.5, 0.5], ["Au", "2h", 0.5, 0.5, 0.1694]], "relaxed_in": "r²SCAN", "starting_structure": "a calculated one from the Alexandria database"}, "values": {"magnetic_order": "ferromagnetic", "kind_of_order_is_decided_in_this_method": false, "net_moment_μB_per_formula_unit": 1.08, "magnetisation_T": 0.13, "site_moments_μB": {"Pd1": 0.03, "Pd2": 0.31, "Pt": 0.45}, "spin_polarisation_at_fermi_level_percent": -43, "with_spin_orbit": {"sizes_of_spin_moments_μB": {"Pd": {"from": 0.01, "to": 0.18}, "Pt": 0.24}, "net_spin_moment_μB_per_formula_unit": 0.59}, "without_it_on_the_same_k_points": {"sizes_of_spin_moments_μB": {"Pd": {"from": 0.0, "to": 0.26}, "Pt": 0.37}, "net_spin_moment_μB_per_formula_unit": 0.87}, "list_of_orders": [{"order": "parallel spins", "energy_meV_per_magnetic_atom": 0}, {"order": "spins opposed in all of the Pd2–Pd2 pairs at 8.12 Å", "energy_meV_per_magnetic_atom": 0.4}, {"order": "no moments", "energy_meV_per_magnetic_atom": 11.2}]}, "ground_state": {"method": "r²SCAN", "program": "dft", "energy_above_hull_meV_per_atom": 22}, "notes_on_the_results": {"notes": ["By their coarse meshes of k-points, the list's energies can be several meV off.", "The polarisation is averaged over about 0.1 eV, and is negative since it favours the minority spin.", "The magnetic order is undecided, since the lowest states are too close to rank with confidence. One of them has opposed spins and no net moment, and the values are for another. DFT often gives a metal weak moments that the real one lacks, so this one's may not be real.", "This is the lowest state found from 15 collinear starts. The list's distances and energies, per magnetic atom, are from rougher runs with fewer k-points, on the structure relaxed from parallel spins. With the full k-points, and relaxed only where that promised a gain, the best other state lies 0.1 meV per magnetic atom higher. The atoms that count as magnetic here are 2/3 of the Pd and all of the Pt.", "Spin–orbit coupling takes the ground state's density of states at the Fermi level from 0.73 to 0.89 per eV per atom. So large a change may come from a sharp peak, and is then unreliable."]}}